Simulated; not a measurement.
{"material": "amorphous SiO₂/largely crystalline HfO₂ with an oxide layer of Be", "family": "dipole layers between amorphous silica and largely crystalline hafnia", "design": {"dopant": "Be", "codopant": null, "share": 50}, "added_cations_1e14_per_cm2": {"Be": 7.26}, "method": "Learned potentials made this structure. NEP89 quenched the two films, and PET-MAD relaxed them, and then, with every mass set to 25 u, melted the middle of the stack at 5000 K, held it at 3200 K for 4.5 ps, cooled it to 1400 K in 9 ps and then to 100 K, and relaxed it. r²SCAN at 500 eV (PAW, Γ point, dipole correction) then relaxed it for up to 12 steps, towards 0.12 eV/Å. Atoms tagged 0 stayed where the potentials put them, and those tagged 2 moved as one body. The undoped stacks' and crystalline oxides' values were calculated beforehand in the DFT code, with the same PAW files. A threshold shift is the vacuum step of a blank, which is the same stack with a layer of HfO₂, less this stack's.", "check_against_measurements": "This method missed its check: for six elements, differences between mean shifts were 0.32 V off, where 0.25 was allowed and predicting no change gives 0.44. That supports a large change's direction, and not its size. The other quantities are unchecked. No measured shift was compared for Be.", "limits": "There is no silicon channel, gate metal or fixed charge, and the layer was put at the interface by hand. The potentials have no explicit long-range electrostatics. PET-MAD's energies favour large dipoles more than r²SCAN's do, so it probably exaggerates differences between layers. The slab's free faces can set its gap. The melt's height is fixed by an assumed volume for each oxide, which the added thickness mostly repeats.", "note": "This is one small glass. Its step scatters from glass to glass by 0.6 to 1.2 V, depending on the layer, so only the mean of many is a prediction. A state's shares are as the DFT code divides it among the atoms, and another division would give other shares.", "zero_of_the_shifts": "The blank only adds HfO₂ to HfO₂, which should shift nothing, yet its vacuum step lies 0.26 ± 0.05 V from that of the stack with no layer, for an unknown cause. So the zero of these shifts is unsure by about that much, and those from the blank were mostly more negative than the measured ones.", "threshold_shift_of_all_cells_V": {"mean": 0.151, "standard_error": 0.078, "cells": 127, "mean_from_the_stack_with_no_layer": 0.411}, "r2SCAN": {"vacuum_step_hafnia_less_silica_eV": -2.056, "slab_gap_eV": 3.743, "highest_filled_state_shares": {"O": 0.94, "Si": 0.02, "Hf": 0.02, "Be": 0.02}, "lowest_empty_state_shares": {"O": 0.39, "Si": 0.0, "Hf": 0.61, "Be": 0.0}, "threshold_shift_V": 0.687, "largest_force_left_eV_per_angstrom": 0.384, "dopants": {"Be": {"effective_coordination_number": 3.16, "oxygen_bond_angstrom": 1.561, "share_of_its_oxygens_on_Si": 0.37, "share_of_its_oxygens_on_Hf": 0.74}}, "Si_O_Si_bridges": 41, "oxygens_on_one_Si": 14, "O_O_bonds": 0}, "structure_from_the_learned_potentials": {"cell_angstrom": [10.5, 10.5, 27.0], "elements": "O O Si O O O O Si Si O O Si O O O Si O O Si Si Si O O Si O O O Si O O Si Si O O O O O Si Si O O O Si Si O O Si O O Si O O O O O O O O O Si O Si Si O O O O Si Si O O Si Hf O O O Hf Hf O O O Hf O Hf O Hf Hf O O Hf Hf O O O O Hf O O O O Hf Hf O Hf Hf O O O O O O O O O Hf Hf Hf Hf O O O O O Hf O O Hf O O O O Hf O O O Hf Hf O O O Hf O O O O Be Be Be O Be O Be Be Be O O Be O O O", "tags": "1000101110101100011011011111001100111011010100010001010111100101000010001122121211112122222221222112121221121122111212221221111111121222112212211111111111111111", "positions_angstrom": [[9.955, 3.144, 9.795], [0.514, 7.755, 7.893], [7.578, 5.099, 5.931], [5.448, 2.96, 7.285], [10.018, 0.819, 11.214], [6.96, 9.418, 5.714], [0.056, 2.294, 17.395], [9.116, 4.483, 10.223], [2.621, 0.568, 9.309], [1.35, 4.02, 5.347], [3.559, 7.301, 16.411], [0.034, 3.964, 6.331], [1.287, 1.45, 9.371], [0.617, 1.139, 14.871], [3.249, 5.728, 5.577], [6.077, 6.374, 8.185], [7.47, 6.648, 5.357], [9.762, 5.844, 9.579], [10.235, 1.575, 9.743], [3.808, 7.034, 6.341], [6.182, 3.572, 10.292], [6.36, 1.953, 10.258], [5.039, 7.69, 5.512], [7.954, 1.466, 14.372], [1.764, 5.113, 12.116], [8.136, 0.457, 13.103], [5.253, 10.0, 10.109], [5.476, 6.076, 11.256], [6.71, 7.757, 7.618], [0.316, 5.029, 7.523], [6.51, 0.435, 9.68], [4.385, 10.15, 11.472], [4.504, 6.445, 7.715], [2.979, 3.756, 7.418], [6.45, 1.982, 14.633], [2.949, 0.324, 10.891], [7.614, 4.113, 9.741], [4.164, 3.02, 8.242], [2.171, 6.501, 16.768], [8.784, 2.77, 13.973], [4.05, 3.232, 5.094], [1.846, 6.088, 9.499], [5.555, 2.891, 5.679], [9.759, 3.758, 13.145], [9.461, 0.794, 8.525], [3.743, 1.508, 8.651], [9.966, 0.881, 6.996], [7.769, 10.295, 10.479], [0.534, 10.145, 6.683], [2.902, 4.169, 5.827], [2.411, 9.718, 8.422], [6.129, 6.345, 9.769], [6.595, 4.036, 5.167], [5.864, 4.481, 11.598], [0.008, 2.388, 6.719], [9.359, 8.903, 12.147], [6.219, 7.041, 12.26], [3.885, 6.304, 11.09], [1.577, 7.624, 11.629], [0.559, 6.25, 8.534], [9.084, 4.483, 5.766], [8.758, 10.335, 11.738], [1.488, 8.949, 7.337], [4.765, 3.834, 9.487], [8.576, 0.774, 6.186], [6.12, 1.372, 5.504], [6.996, 5.216, 7.466], [7.029, 0.372, 6.44], [2.277, 6.228, 11.093], [2.605, 8.134, 6.451], [6.599, 0.377, 8.065], [6.583, 7.89, 5.994], [1.775, 1.705, 16.382], [3.086, 9.202, 18.266], [6.5, 5.608, 21.898], [1.581, 0.36, 20.092], [4.043, 3.902, 17.561], [2.692, 9.106, 20.373], [8.13, 1.945, 18.305], [9.358, 3.858, 19.893], [6.4, 5.794, 14.554], [2.073, 4.39, 13.976], [7.828, 3.645, 16.629], [9.462, 3.904, 17.832], [4.058, 2.11, 21.862], [1.34, 1.071, 13.095], [0.106, 0.356, 21.479], [4.111, 0.36, 19.898], [9.307, 2.109, 21.853], [2.695, 2.109, 20.382], [7.942, 5.607, 20.37], [9.305, 5.612, 21.849], [6.502, 9.102, 21.898], [2.946, 2.077, 18.25], [1.249, 2.108, 21.906], [5.357, 0.354, 21.483], [4.109, 3.856, 19.898], [1.111, 7.719, 17.253], [10.338, 4.777, 14.226], [6.828, 3.855, 20.091], [4.815, 7.564, 17.879], [5.356, 7.354, 21.476], [5.387, 5.562, 18.009], [5.356, 3.856, 21.483], [7.944, 2.106, 20.375], [5.753, 9.469, 17.815], [6.524, 7.425, 16.75], [1.579, 3.858, 20.092], [5.102, 0.67, 12.473], [7.62, 8.183, 14.262], [9.356, 7.356, 19.886], [6.828, 0.356, 20.088], [8.162, 5.641, 18.294], [8.687, 9.082, 17.711], [4.764, 1.032, 14.354], [0.104, 3.857, 21.481], [7.128, 9.144, 15.968], [2.692, 5.609, 20.376], [1.248, 5.61, 21.9], [9.36, 0.361, 19.891], [9.052, 6.418, 15.954], [4.106, 7.355, 19.892], [6.501, 2.104, 21.902], [4.445, 0.469, 17.849], [5.602, 9.92, 15.126], [2.565, 3.512, 16.058], [9.479, 0.476, 17.624], [5.531, 2.191, 17.666], [0.605, 2.921, 12.75], [0.217, 5.372, 17.845], [2.964, 1.954, 13.756], [0.103, 7.357, 21.473], [0.857, 10.369, 17.313], [1.575, 7.358, 20.081], [4.059, 9.105, 21.848], [7.942, 9.106, 20.368], [6.842, 5.428, 16.489], [3.498, 0.633, 16.085], [6.826, 7.356, 20.081], [1.25, 9.104, 21.898], [9.634, 7.045, 17.691], [9.308, 9.108, 21.843], [4.057, 5.61, 21.853], [2.754, 5.564, 18.049], [10.233, 7.436, 13.804], [5.128, 4.902, 14.56], [2.432, 8.715, 12.294], [0.394, 8.267, 12.637], [3.905, 8.874, 12.262], [10.27, 6.244, 14.805], [9.095, 4.481, 11.858], [1.736, 9.134, 17.498], [7.005, 2.532, 17.37], [6.668, 7.018, 13.668], [5.206, 4.203, 15.963], [1.543, 5.944, 15.389], [8.935, 8.129, 13.473], [3.871, 4.895, 13.802], [1.349, 9.573, 12.985], [8.345, 0.551, 15.772]]}, "structure_after_r2SCAN": {"cell_angstrom": [10.5, 10.5, 27.0], "elements": "O O Si O O O O Si Si O O Si O O O Si O O Si Si Si O O Si O O O Si O O Si Si O O O O O Si Si O O O Si Si O O Si O O Si O O O O O O O O O Si O Si Si O O O O Si Si O O Si Hf O O O Hf Hf O O O Hf O Hf O Hf Hf O O Hf Hf O O O O Hf O O O O Hf Hf O Hf Hf O O O O O O O O O Hf Hf Hf Hf O O O O O Hf O O Hf O O O O Hf O O O Hf Hf O O O Hf O O O O Be Be Be O Be O Be Be Be O O Be O O O", "tags": "1000101110101100011011011111001100111011010100010001010111100101000010001122121211112122222221222112121221121122111212221221111111121222112212211111111111111111", "positions_angstrom": [[9.931, 3.132, 9.748], [0.514, 7.755, 7.893], [7.578, 5.099, 5.931], [5.448, 2.96, 7.285], [10.072, 0.698, 11.112], [6.96, 9.418, 5.714], [0.079, 2.351, 17.195], [9.105, 4.479, 10.168], [2.624, 0.573, 9.3], [1.35, 4.02, 5.347], [3.692, 7.374, 16.096], [0.034, 3.964, 6.331], [1.309, 1.475, 9.359], [0.792, 1.247, 14.597], [3.249, 5.728, 5.577], [6.077, 6.374, 8.185], [7.47, 6.648, 5.357], [9.767, 5.847, 9.562], [10.252, 1.574, 9.715], [3.808, 7.034, 6.341], [6.184, 3.569, 10.297], [6.359, 1.937, 10.314], [5.039, 7.69, 5.512], [8.055, 1.498, 14.213], [1.909, 4.875, 11.85], [8.192, 0.471, 12.969], [5.246, 10.014, 10.11], [5.508, 6.11, 11.228], [6.71, 7.757, 7.618], [0.316, 5.029, 7.523], [6.513, 0.436, 9.676], [4.374, 10.081, 11.463], [4.504, 6.445, 7.715], [2.979, 3.756, 7.418], [6.574, 2.096, 14.364], [2.961, 0.351, 10.906], [7.604, 4.088, 9.706], [4.164, 3.02, 8.242], [2.316, 6.588, 16.482], [8.952, 2.771, 13.893], [4.05, 3.232, 5.094], [1.883, 6.116, 9.431], [5.555, 2.891, 5.679], [9.88, 3.69, 12.952], [9.461, 0.794, 8.525], [3.743, 1.508, 8.651], [9.966, 0.881, 6.996], [7.77, 10.24, 10.425], [0.534, 10.145, 6.683], [2.902, 4.169, 5.827], [2.411, 9.718, 8.422], [6.187, 6.326, 9.756], [6.595, 4.036, 5.167], [5.888, 4.511, 11.597], [0.008, 2.388, 6.719], [9.365, 8.834, 12.097], [6.232, 7.15, 12.176], [3.933, 6.332, 10.988], [1.582, 7.466, 11.688], [0.559, 6.25, 8.534], [9.084, 4.483, 5.766], [8.798, 10.27, 11.647], [1.488, 8.949, 7.337], [4.763, 3.811, 9.504], [8.576, 0.774, 6.186], [6.12, 1.372, 5.504], [6.996, 5.216, 7.466], [7.029, 0.372, 6.44], [2.339, 6.159, 11.01], [2.605, 8.134, 6.451], [6.599, 0.377, 8.065], [6.583, 7.89, 5.994], [1.786, 1.767, 16.219], [3.14, 9.236, 17.975], [6.577, 5.62, 21.633], [1.658, 0.372, 19.827], [4.147, 3.881, 17.319], [2.769, 9.119, 20.109], [8.162, 1.95, 18.064], [9.435, 3.871, 19.629], [6.529, 5.827, 14.353], [2.285, 4.315, 13.762], [7.872, 3.636, 16.406], [9.538, 4.018, 17.56], [4.135, 2.122, 21.598], [1.49, 1.08, 12.817], [0.182, 0.369, 21.214], [4.188, 0.373, 19.633], [9.383, 2.122, 21.589], [2.772, 2.122, 20.118], [8.019, 5.62, 20.106], [9.382, 5.625, 21.585], [6.578, 9.115, 21.634], [3.036, 2.06, 17.993], [1.326, 2.12, 21.641], [5.434, 0.367, 21.218], [4.185, 3.869, 19.634], [1.205, 7.766, 16.963], [10.616, 4.67, 13.978], [6.904, 3.868, 19.826], [4.889, 7.48, 17.653], [5.432, 7.367, 21.212], [5.494, 5.504, 17.77], [5.433, 3.868, 21.219], [8.021, 2.119, 20.111], [5.829, 9.351, 17.793], [6.605, 7.415, 16.528], [1.655, 3.87, 19.828], [5.058, 0.509, 12.577], [7.62, 8.296, 14.222], [9.432, 7.369, 19.622], [6.905, 0.369, 19.824], [8.213, 5.679, 18.058], [8.73, 9.106, 17.491], [4.793, 1.319, 14.297], [0.18, 3.87, 21.217], [7.166, 9.229, 15.975], [2.769, 5.622, 20.112], [1.325, 5.623, 21.635], [9.437, 0.374, 19.627], [9.249, 6.081, 15.839], [4.183, 7.368, 19.628], [6.578, 2.116, 21.638], [4.535, 0.384, 17.485], [5.677, 10.384, 15.493], [2.677, 3.527, 15.848], [9.545, 0.528, 17.429], [5.575, 2.18, 17.371], [0.551, 2.747, 12.353], [0.318, 5.45, 17.901], [3.062, 2.248, 13.458], [0.18, 7.37, 21.209], [0.902, 10.409, 17.076], [1.652, 7.37, 19.817], [4.135, 9.118, 21.584], [8.019, 9.119, 20.104], [6.941, 5.403, 16.25], [3.421, 0.653, 15.777], [6.903, 7.369, 19.816], [1.327, 9.117, 21.634], [9.77, 7.05, 17.477], [9.384, 9.121, 21.579], [4.133, 5.623, 21.589], [2.902, 5.669, 17.768], [10.238, 7.407, 13.793], [5.217, 5.005, 14.342], [2.427, 8.606, 12.288], [0.395, 8.225, 12.603], [3.884, 8.767, 12.155], [10.48, 6.112, 14.651], [9.098, 4.504, 11.797], [1.804, 9.188, 17.207], [7.064, 2.51, 17.108], [6.713, 7.122, 13.568], [5.265, 4.191, 15.677], [1.617, 5.937, 15.202], [8.955, 8.128, 13.46], [3.933, 5.219, 13.647], [1.357, 9.55, 12.874], [8.433, 0.598, 15.602]]}, "run_times": ["melt and quench of 2 cells with the learned potential PET-MAD, 64 runs (160 atoms): 2,552 to 5,423 s each on 4 vCPUs (AMD EPYC, Intel Xeon).", "r²SCAN relaxation, 127 runs (160 atoms): 100 to 763 s each on 16 vCPUs (AMD EPYC, Intel Xeon).", "HSE06 single point, 4 runs (160 atoms): 381 to 795 s each on 16 vCPUs (AMD EPYC, Intel Xeon)."]}